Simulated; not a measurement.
{"formula": "Zr6FeAu2", "space_group": "P-62m", "property": "Bader charges", "method": {"name": "r²SCAN, with Bader's analysis of the density", "program": "our DFT code", "known_error": "In our tests on over 100 crystals, our DFT code's and VASP's mean charges of an element differed by 0.01 e in the median, and by about 0.3 e at most, in perchlorates, where our DFT code's match a calculation with all the electrons."}, "notes": ["Sites are numbered by element in the order of the structure's list, and are given only where an element's atoms differ by 0.05 e or more.", "A Bader charge is not an oxidation state: in a salt it's usually smaller, and in an alloy it also counts how the atoms share the space.", "Our own script averages the atoms' charges, and gives any maximum of the density on a bond between two like atoms of a non-metal or metalloid to those atoms.", "Electrons between the atoms, as in an electride, count as an atom's unless the density has a maximum there.", "The values leave out spin–orbit coupling.", "The remaining notes are on the crystal's structure and ground state.", "r²SCAN puts the magnetic metals Cr, Fe and Co too low in energy beside many of their compounds, so one that has been made can seem unstable, most of all where that element is among its competing phases."], "caution": "The crystal's structure or ground state is in some doubt; see the notes after the results.", "values": {"mean_charges_e": {"Zr": 1.04, "Fe": -2.05, "Au": -2.08}, "charges_of_unlike_sites_e": {"Zr1": 1.15, "Zr2": 0.92}, "mean_basin_volumes_Å3": {"Zr": 17.4, "Fe": 20.8, "Au": 28.4}}, "structure": {"cell": {"a": 7.872, "c": 3.395}, "sites": [["Zr", "3f", 0.4008, 0, 0], ["Zr", "3g", 0.7591, 0, 0.5], ["Fe", "1a", 0, 0, 0], ["Au", "2d", "1/3", "2/3", 0.5]], "relaxed_in": "r²SCAN", "starting_structure": "a calculated one from the Alexandria database"}, "ground_state": {"method": "r²SCAN", "program": "our DFT code", "energy_above_hull_meV_per_atom": 78, "magnetic_order": "ferrimagnetic", "kind_of_order_is_decided_in_this_method": false}, "notes_on_the_results": {"notes": ["The remaining notes are on the crystal's structure and ground state.", "The magnetic order is undecided, since the lowest states are too close to rank with confidence. DFT often gives a metal weak moments that the real one lacks, so this one's may not be real."]}, "run_times": {"this_property": ["Our DFT code, r²SCAN single point with Bader charges (9 atoms, 735 k-points, spin-polarised): 3.2 min on 16 vCPUs (AMD EPYC)."]}}